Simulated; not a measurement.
{"formula": "SrZnOSe", "space_group": "P6_3mc", "property": "effective masses", "method": {"name": "r²SCAN without spin–orbit coupling or phonons, as the bare bands' conductivity masses, averaged over each edge's carriers at 300 K", "program": "The DFT code and BoltzTraP2 26.3.1", "known_error": "In our tests against HSE06 with spin–orbit coupling, r²SCAN's mean masses were 8% off for the electrons of 12 semiconductors and 13% off for the holes of nine, which were mostly too light."}, "notes": ["A carrier's mass is the harmonic mean over directions.", "The distance to the next band is the least at one k-point, among the states within 0.1 eV of the edge.", "The remaining notes are on the crystal's structure and ground state.", "The gap in r²SCAN is typically 20 to 30% too narrow, by our tests."], "values": {"electron_mass_mₑ": 0.22, "electron_masses_by_direction_mₑ": {"in the ab plane": 0.18, "along c": 0.4}, "electron_density_of_states_mass_mₑ": 0.23, "effective_density_of_conduction_states_at_300_K_per_cm3": 2.7e+18, "conduction_bottom_at": "Γ", "distance_to_the_next_conduction_band_eV": 0.44, "hole_mass_mₑ": 0.96, "hole_masses_by_direction_mₑ": {"in the ab plane": 0.72, "along c": 2.8}, "hole_density_of_states_mass_mₑ": 1.7, "effective_density_of_valence_states_at_300_K_per_cm3": 5.7e+19, "valence_top_at": "Γ", "distance_to_the_next_valence_band_eV": 0.0}, "structure": {"cell": {"a": 4.02, "c": 11.805}, "sites": [["Sr", "2b", "1/3", "2/3", 0], ["Zn", "2a", 0, 0, 0.2187], ["O", "2a", 0, 0, 0.0588], ["Se", "2b", "1/3", "2/3", 0.2977]], "relaxed_in": "r²SCAN", "starting_structure": "a calculated one, made by putting other elements into a structure from the Materials Project or the Crystallography Open Database and relaxing it with the learned potential PET-OMat"}, "ground_state": {"method": "r²SCAN", "program": "dft", "energy_above_hull_meV_per_atom": 0, "magnetic_order": "none"}, "notes_on_the_results": {"notes": ["Two bands meet at the valence top."]}, "run_times": {"this_property": ["r²SCAN single point with band energies, 4 runs (8 atoms, 72 k-points): from 17 s (bands at 29 k-points) to 23 s (bands at 54 k-points) on 4 vCPUs (Intel Xeon), summing to 83 s.", "r²SCAN single point with band energies, 2 runs (8 atoms, 72 k-points, bands at 320 k-points): 22 to 27 s each on 16 vCPUs (Intel Xeon).", "BoltzTraP2, band interpolation and Boltzmann transport (8 atoms, 7 bands, 149 irreducible k-points): 16 s on 4 vCPUs (Intel Xeon).", "Together these used 20 vCPU-minutes."]}}